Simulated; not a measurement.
{"material": "amorphous SiO₂/largely crystalline HfO₂ with an oxide layer of 50% B and 50% Lu", "family": "dipole layers between amorphous silica and largely crystalline hafnia", "design": {"dopant": "B", "codopant": "Lu", "share": 50}, "added_cations_1e14_per_cm2": {"B": 3.63, "Lu": 3.63}, "method": "Learned potentials made this structure. NEP89 quenched the two films, and PET-MAD relaxed them, and then, with every mass set to 25 u, melted the middle of the stack at 5000 K, held it at 3200 K for 4.5 ps, cooled it to 1400 K in 9 ps and then to 100 K, and relaxed it. r²SCAN at 500 eV (PAW, Γ point, dipole correction) then relaxed it for up to 12 steps, towards 0.12 eV/Å. Atoms tagged 0 stayed where the potentials put them, and those tagged 2 moved as one body. The undoped stacks' and crystalline oxides' values were calculated beforehand in the DFT code, with the same PAW files. A threshold shift is the vacuum step of a blank, which is the same stack with a layer of HfO₂, less this stack's.", "check_against_measurements": "This method missed its check: for six elements, differences between mean shifts were 0.32 V off, where 0.25 was allowed and predicting no change gives 0.44. That supports a large change's direction, and not its size. The other quantities are unchecked. No measured shift was compared for B. No measured shift was compared for Lu.", "limits": "There is no silicon channel, gate metal or fixed charge, and the layer was put at the interface by hand. The potentials have no explicit long-range electrostatics. PET-MAD's energies favour large dipoles more than r²SCAN's do, so it probably exaggerates differences between layers. The slab's free faces can set its gap. The melt's height is fixed by an assumed volume for each oxide, which the added thickness mostly repeats.", "note": "This is one small glass. Its step scatters from glass to glass by 0.6 to 1.2 V, depending on the layer, so only the mean of many is a prediction. A state's shares are as the DFT code divides it among the atoms, and another division would give other shares.", "zero_of_the_shifts": "The blank only adds HfO₂ to HfO₂, which should shift nothing, yet its vacuum step lies 0.26 ± 0.05 V from that of the stack with no layer, for an unknown cause. So the zero of these shifts is unsure by about that much, and those from the blank were mostly more negative than the measured ones. This layer's mean shift is negative from the blank and positive from the stack with no layer, so the calculation doesn't show which way it moves a threshold.", "threshold_shift_of_all_cells_V": {"mean": -0.141, "standard_error": 0.079, "cells": 125, "mean_from_the_stack_with_no_layer": 0.133}, "r2SCAN": {"vacuum_step_hafnia_less_silica_eV": -1.073, "slab_gap_eV": 4.299, "highest_filled_state_shares": {"Si": 0.02, "O": 0.9, "Hf": 0.01, "Lu": 0.07, "B": 0.0}, "lowest_empty_state_shares": {"Si": 0.0, "O": 0.48, "Hf": 0.52, "Lu": 0.01, "B": 0.0}, "threshold_shift_V": -0.467, "largest_force_left_eV_per_angstrom": 0.104, "dopants": {"B": {"effective_coordination_number": 2.92, "oxygen_bond_angstrom": 1.37, "share_of_its_oxygens_on_Si": 0.42, "share_of_its_oxygens_on_Hf": 0.42}, "Lu": {"effective_coordination_number": 4.93, "oxygen_bond_angstrom": 2.165, "share_of_its_oxygens_on_Si": 0.33, "share_of_its_oxygens_on_Hf": 0.62}}, "Si_O_Si_bridges": 42, "oxygens_on_one_Si": 13, "O_O_bonds": 0}, "structure_from_the_learned_potentials": {"cell_angstrom": [10.5, 10.5, 29.0], "elements": "Si O Si O O O O Si Si Si O Si Si O O O O O Si O O O Si Si O O Si O O Si Si O Si O O O O O Si O O Si O O O O O Si Si O O O O Si Si O O O O O O Si Si O O O O Si O Si O O O Hf Hf O Hf Hf O Hf Hf O O O O O O O O O Hf Hf Hf O O O O O O O Hf Hf Hf Hf O O O O Hf O O O Hf O O Hf O O O O O Hf O O O O O Hf O O O O Hf O Hf Hf Hf Hf O O O O O Hf Lu O O O O Lu O Lu O O O B O B B Lu O B O O", "tags": "11111001000011011001110101010110000100111000010100101100000111001011101122211121121121111122211112121112121211111212221211212212111211111211122111111111111111111111", "positions_angstrom": [[7.213, 6.956, 9.825], [6.404, 8.377, 9.91], [1.436, 4.484, 10.593], [4.868, 10.406, 10.857], [7.122, 0.39, 9.634], [4.228, 0.771, 5.978], [3.615, 0.023, 8.333], [10.313, 6.985, 10.009], [8.544, 1.323, 6.094], [1.654, 8.799, 6.598], [7.317, 7.693, 6.075], [6.32, 3.353, 6.13], [7.199, 2.765, 11.47], [4.544, 2.296, 9.826], [10.498, 6.438, 8.519], [5.85, 2.063, 12.053], [7.066, 3.131, 9.921], [3.289, 8.769, 6.429], [4.272, 9.977, 6.948], [6.572, 6.063, 11.018], [1.628, 9.565, 12.162], [4.16, 6.861, 14.929], [1.027, 1.058, 5.809], [5.675, 3.227, 9.071], [3.034, 5.487, 7.995], [3.282, 1.622, 12.215], [7.544, 6.204, 6.718], [0.496, 5.806, 10.858], [8.376, 9.32, 7.958], [4.552, 1.52, 11.251], [8.394, 0.28, 12.615], [3.107, 3.1, 7.104], [0.102, 6.146, 6.94], [7.594, 2.522, 5.546], [7.888, 10.376, 5.678], [9.098, 7.882, 14.346], [9.104, 5.886, 6.411], [1.35, 9.315, 8.14], [3.546, 7.982, 13.887], [9.766, 0.061, 9.886], [3.678, 0.977, 14.765], [2.081, 4.222, 7.639], [1.308, 1.248, 7.415], [0.946, 4.78, 6.632], [2.177, 1.953, 5.031], [0.99, 3.602, 11.857], [8.712, 1.345, 7.738], [6.417, 9.813, 10.615], [7.343, 9.203, 6.678], [6.665, 4.953, 6.138], [1.485, 4.662, 18.452], [1.139, 9.95, 5.551], [7.22, 9.838, 11.997], [3.808, 5.672, 9.42], [8.544, 0.18, 8.862], [5.803, 9.532, 7.07], [6.145, 2.661, 7.609], [0.892, 7.412, 6.29], [7.179, 6.339, 8.297], [8.394, 1.791, 11.94], [1.328, 3.814, 9.075], [0.444, 9.939, 10.981], [2.012, 0.276, 8.526], [4.918, 3.121, 5.293], [3.002, 4.935, 10.65], [10.025, 1.533, 5.449], [1.749, 0.302, 10.12], [2.903, 1.997, 13.785], [5.139, 4.739, 9.132], [3.613, 2.255, 5.804], [3.896, 7.219, 9.747], [8.741, 7.195, 10.288], [2.217, 9.633, 22.12], [9.223, 7.962, 23.25], [0.484, 5.525, 21.642], [0.538, 6.553, 19.615], [9.202, 2.637, 21.05], [9.73, 1.268, 15.776], [9.233, 4.536, 22.147], [3.848, 0.321, 18.816], [5.776, 7.4, 19.336], [7.474, 6.717, 23.378], [5.741, 1.17, 18.85], [7.39, 1.054, 20.85], [5.721, 1.57, 22.824], [6.379, 8.388, 15.528], [7.143, 8.859, 19.053], [7.336, 4.18, 12.252], [2.128, 7.175, 13.697], [9.339, 5.247, 13.847], [3.964, 0.234, 22.657], [7.465, 0.234, 22.669], [5.721, 7.97, 23.244], [9.916, 5.815, 17.773], [4.011, 3.667, 20.341], [3.736, 10.432, 16.866], [3.048, 9.213, 14.893], [3.976, 9.156, 23.96], [9.596, 9.572, 19.067], [9.224, 1.566, 22.84], [0.478, 0.638, 18.865], [0.279, 3.85, 13.726], [9.614, 6.316, 15.645], [3.984, 5.528, 21.64], [3.966, 6.259, 19.777], [2.223, 1.57, 22.822], [7.516, 6.316, 19.676], [2.212, 7.063, 21.443], [6.012, 6.479, 15.727], [4.031, 1.109, 20.857], [5.531, 4.237, 15.265], [0.729, 7.526, 15.844], [2.211, 2.61, 21.003], [5.734, 4.542, 22.137], [9.264, 2.811, 14.581], [0.463, 0.232, 22.667], [5.714, 7.062, 21.438], [3.973, 6.715, 23.381], [5.448, 6.34, 17.638], [0.469, 9.152, 23.969], [0.866, 4.953, 15.297], [7.657, 0.352, 18.853], [7.463, 9.155, 23.969], [1.886, 9.624, 18.958], [2.233, 4.54, 22.139], [0.474, 6.711, 23.387], [7.44, 3.589, 20.592], [7.489, 5.526, 21.64], [0.454, 3.63, 20.652], [7.757, 5.509, 15.983], [0.482, 1.599, 17.166], [5.723, 9.635, 22.108], [8.158, 9.177, 15.543], [2.672, 6.849, 17.648], [2.26, 6.325, 15.709], [9.019, 7.604, 18.962], [5.735, 2.559, 21.025], [2.22, 7.965, 23.249], [3.402, 4.519, 16.175], [10.334, 10.017, 15.379], [0.533, 1.143, 20.87], [9.226, 7.059, 21.442], [9.217, 9.629, 22.123], [2.468, 7.786, 19.397], [0.578, 8.758, 13.932], [4.31, 8.365, 12.578], [2.36, 1.737, 19.095], [9.159, 1.729, 19.177], [9.848, 10.102, 12.305], [3.217, 8.834, 10.881], [1.328, 2.069, 14.138], [7.56, 4.126, 14.43], [6.548, 5.984, 13.481], [8.139, 0.328, 14.192], [8.705, 7.875, 17.014], [3.501, 10.369, 15.546], [4.269, 8.856, 19.415], [4.203, 4.022, 15.162], [0.511, 5.564, 18.533], [3.54, 4.786, 18.276], [8.168, 0.442, 16.852], [6.775, 5.536, 12.256], [3.606, 3.452, 14.057], [0.555, 8.36, 10.398]]}, "structure_after_r2SCAN": {"cell_angstrom": [10.5, 10.5, 29.0], "elements": "Si O Si O O O O Si Si Si O Si Si O O O O O Si O O O Si Si O O Si O O Si Si O Si O O O O O Si O O Si O O O O O Si Si O O O O Si Si O O O O O O Si Si O O O O Si O Si O O O Hf Hf O Hf Hf O Hf Hf O O O O O O O O O Hf Hf Hf O O O O O O O Hf Hf Hf Hf O O O O Hf O O O Hf O O Hf O O O O O Hf O O O O O Hf O O O O Hf O Hf Hf Hf Hf O O O O O Hf Lu O O O O Lu O Lu O O O B O B B Lu O B O O", "tags": "11111001000011011001110101010110000100111000010100101100000111001011101122211121121121111122211112121112121211111212221211212212111211111211122111111111111111111111", "positions_angstrom": [[7.232, 6.882, 9.859], [6.529, 8.36, 9.99], [1.563, 4.463, 10.585], [5.066, 10.407, 10.924], [7.15, 0.409, 9.649], [4.228, 0.771, 5.978], [3.615, 0.023, 8.333], [10.324, 6.906, 10.029], [8.544, 1.323, 6.094], [1.654, 8.799, 6.598], [7.317, 7.693, 6.075], [6.32, 3.353, 6.13], [7.398, 2.773, 11.466], [4.658, 2.284, 9.881], [10.498, 6.438, 8.519], [6.06, 2.075, 12.066], [7.18, 3.137, 9.92], [3.289, 8.769, 6.429], [4.272, 9.977, 6.948], [6.585, 5.99, 11.064], [1.876, 9.376, 11.955], [4.776, 6.836, 14.894], [1.027, 1.058, 5.809], [5.768, 3.206, 9.092], [3.034, 5.487, 7.995], [3.532, 1.527, 12.312], [7.544, 6.204, 6.718], [0.58, 5.747, 10.857], [8.376, 9.32, 7.958], [4.76, 1.506, 11.293], [8.677, 0.294, 12.631], [3.107, 3.1, 7.104], [0.102, 6.146, 6.94], [7.594, 2.522, 5.546], [7.888, 10.376, 5.678], [9.583, 7.771, 14.354], [9.104, 5.886, 6.411], [1.35, 9.315, 8.14], [4.174, 7.983, 13.88], [9.761, 0.026, 9.88], [4.255, 1.059, 14.87], [2.081, 4.222, 7.639], [1.308, 1.248, 7.415], [0.946, 4.78, 6.632], [2.177, 1.953, 5.031], [1.28, 3.539, 11.864], [8.712, 1.345, 7.738], [6.601, 9.796, 10.689], [7.343, 9.203, 6.678], [6.665, 4.953, 6.138], [2.286, 4.604, 18.334], [1.139, 9.95, 5.551], [7.508, 9.848, 11.998], [3.902, 5.65, 9.356], [8.544, 0.18, 8.862], [5.803, 9.532, 7.07], [6.145, 2.661, 7.609], [0.892, 7.412, 6.29], [7.179, 6.339, 8.297], [8.598, 1.82, 11.982], [1.385, 3.792, 9.085], [0.557, 9.898, 10.892], [2.012, 0.276, 8.526], [4.918, 3.121, 5.293], [3.104, 4.982, 10.617], [10.025, 1.533, 5.449], [1.717, 0.398, 10.094], [3.362, 1.962, 13.888], [5.208, 4.705, 9.077], [3.613, 2.255, 5.804], [4.107, 7.193, 9.629], [8.756, 6.992, 10.356], [3.108, 9.513, 22.095], [10.114, 7.842, 23.225], [1.374, 5.405, 21.617], [1.405, 6.449, 19.598], [10.105, 2.524, 21.032], [10.588, 1.217, 15.734], [10.123, 4.416, 22.122], [4.729, 0.225, 18.812], [6.626, 7.284, 19.302], [8.364, 6.597, 23.353], [6.626, 1.114, 18.916], [8.317, 0.949, 20.838], [6.612, 1.45, 22.799], [7.004, 8.355, 15.66], [8.001, 8.763, 19.1], [7.616, 4.186, 12.236], [2.734, 7.221, 13.71], [9.901, 5.188, 13.82], [4.855, 0.114, 22.632], [8.356, 0.114, 22.644], [6.611, 7.85, 23.218], [10.693, 5.783, 17.781], [4.901, 3.563, 20.297], [4.641, 10.386, 16.859], [3.852, 9.246, 14.878], [4.866, 9.036, 23.935], [10.469, 9.472, 19.044], [10.114, 1.446, 22.815], [1.367, 0.526, 18.852], [0.818, 3.825, 13.78], [10.202, 6.264, 15.676], [4.874, 5.408, 21.615], [4.81, 6.166, 19.756], [3.113, 1.45, 22.797], [8.363, 6.2, 19.646], [3.103, 6.943, 21.418], [6.638, 6.46, 15.662], [4.891, 1.002, 20.845], [6.095, 4.068, 15.086], [1.315, 7.512, 15.796], [3.109, 2.495, 20.984], [6.624, 4.422, 22.112], [9.834, 2.777, 14.695], [1.353, 0.112, 22.642], [6.605, 6.942, 21.413], [4.864, 6.595, 23.356], [6.173, 6.222, 17.615], [1.36, 9.032, 23.944], [1.466, 4.96, 15.294], [8.561, 0.247, 18.859], [8.354, 9.035, 23.944], [2.786, 9.552, 18.995], [3.123, 4.42, 22.114], [1.364, 6.591, 23.362], [8.336, 3.471, 20.572], [8.379, 5.406, 21.615], [1.353, 3.531, 20.614], [8.348, 5.425, 15.955], [1.412, 1.321, 17.084], [6.613, 9.515, 22.083], [8.782, 9.176, 15.554], [3.416, 6.843, 17.627], [2.872, 6.338, 15.721], [9.836, 7.516, 18.939], [6.632, 2.418, 20.968], [3.11, 7.845, 23.224], [4.06, 4.545, 16.116], [10.867, 9.951, 15.13], [1.423, 1.045, 20.86], [10.117, 6.939, 21.417], [10.108, 9.509, 22.098], [3.327, 7.703, 19.406], [0.992, 8.571, 13.76], [4.823, 8.312, 12.49], [3.244, 1.653, 19.062], [10.068, 1.635, 19.146], [10.153, 10.18, 12.294], [3.579, 8.752, 10.884], [1.793, 1.988, 14.303], [8.139, 4.044, 14.384], [7.06, 6.037, 13.495], [8.479, 0.271, 14.211], [9.389, 7.809, 17.012], [4.268, 10.375, 15.566], [5.15, 8.753, 19.385], [4.757, 3.985, 15.067], [1.329, 5.511, 18.497], [4.373, 4.729, 18.213], [9.009, 0.368, 16.871], [7.05, 5.527, 12.27], [3.998, 3.462, 14.018], [0.448, 8.326, 10.371]]}, "run_times": ["melt and quench of 2 cells with the learned potential PET-MAD, 64 runs (164 atoms): 3,859 to 5,714 s each on 4 vCPUs (AMD EPYC, Intel Xeon).", "r²SCAN relaxation, 127 runs (164 atoms): 118 to 786 s each on 16 vCPUs (AMD EPYC, Intel Xeon).", "HSE06 single point, 4 runs (164 atoms): 453 to 815 s each on 16 vCPUs (AMD EPYC, Intel Xeon)."]}